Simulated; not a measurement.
{"formula": "AgScO2", "space_group": "R-3m", "property": "lattice thermal conductivity", "of": {"temperature_K": 300}, "method": {"name": "the phonons' Boltzmann equation with three-phonon, four-phonon and isotope scattering, and wave-like tunnelling between branches, on forces from r²SCAN", "program": "The DFT code, phono3py 4.13 and FourPhonon 1.3, with our own scripts for the force constants", "known_error": "In our test of r²SCAN near 300 K on 44 crystals that are bonded in three dimensions, it lay typically 13% above single crystals' measured values and 50% above polycrystals', and one in ten was off by a factor of 2."}, "notes": ["The crystal is taken as perfectly ordered, and any mixing of its elements on one kind of site, as in a solid solution, would usually lower the conductivity, and greatly if their masses differ widely.", "The conductivity is a mean over directions, for the perfect lattice as it is at 0 K, whether or not that survives to this temperature.", "The force constants were fitted to the forces in 108 randomly displaced supercells, with Born charges found by perturbation theory with r²SCAN.", "The strongest bonds set the cubic forces' share, which says little of a loosely held atom.", "The carriers' medians are weighted by the heat that each mode carries, and that of the free path needn't be the product of the other two. These medians follow whichever modes still carry the heat, so more scattering can raise them.", "Branches are counted from the lowest at each wavevector.", "The phonons' mesh has 3,969 wavevectors, and a listed mode's share of the heat is that of all its equivalent wavevectors together. The modes nearest Γ also stand for the longer waves that the mesh misses, so their shares, and those of the lowest frequencies, depend on the mesh. The four-phonon rates are sampled at random, so the lifetime and share of a mode that is scattered mostly that way can be far off.", "Tunnelling between branches is in the conductivity, and is left out of the shares of the heat and of the medians.", "The grains' walls are taken to scatter every phonon. The values by axis within one grain have the bulk crystal's tunnelling.", "Wavevectors q are in the reciprocal axes of the conventional cell.", "The remaining notes are on the crystal's structure and ground state.", "r²SCAN puts Cu's and Ag's filled d levels too high, so such a compound's gap is typically 0.8 to 1.5 eV too narrow, and can close."], "caution": "Some of these results are doubtful; see the notes after them.", "structure": {"cell": {"a": 3.204, "c": 18.604}, "sites": [["Ag", "3a", 0, 0, 0], ["Sc", "3b", 0, 0, 0.5], ["O", "6c", 0, 0, 0.1116]], "relaxed_in": "r²SCAN", "starting_structure": "a calculated one from the Materials Project"}, "values": {"conductivity_W_per_m_K": 24, "conductivity_by_axis_W_per_m_K": {"a": 21, "b": 21, "c": 30}, "isotopically_pure_conductivity_W_per_m_K": 24, "conductivity_in_100_nm_grains_W_per_m_K": 15, "conductivity_by_axis_within_one_100_nm_grain_W_per_m_K": {"a": 14, "b": 14, "c": 16}, "frequency_below_which_heat_is_carried_in_100_nm_grains_cm-1": {"50%": 135, "90%": 312}, "percent_of_heat_by_the_lowest_three_branches_in_100_nm_grains": 45, "lattice_thermal_diffusivity_mm2_per_s": 10, "isochoric_heat_capacity_MJ_per_m3_K": 2.42, "heat_carriers": {"median_free_path_nm": 50, "median_speed_km_per_s": 4.0, "median_lifetime_ps": 12, "percent_of_heat_capacity_that_carries_half_the_heat": 2.8}, "frequency_below_which_heat_is_carried_cm-1": {"50%": 102, "90%": 271}, "percent_of_heat_by_frequency_cm-1": {"0 to 50": 30, "50 to 100": 18, "100 to 150": 23, "150 to 200": 11, "200 to 250": 6, "250 to 300": 5, "300 to 350": 3, "over 350": 5}, "percent_of_heat_by_branch": {"1": 15, "2": 11, "3": 34, "4": 15, "5": 16, "6": 5, "7 to 12": 4}, "modes_that_carry_the_most_heat": [{"branch": 3, "at": "q = (0, 0, 1/3)", "equivalent_wavevectors": 2, "frequency_cm-1": 47, "speed_km_per_s": 7.8, "lifetime_ps": 91, "percent_of_heat": 1.8}, {"branch": 2, "at": "q = (1/21, 0, 0)", "equivalent_wavevectors": 6, "frequency_cm-1": 20, "speed_km_per_s": 3.3, "lifetime_ps": 170, "percent_of_heat": 1.4}, {"branch": 3, "at": "q = (0, 1/21, 1/3)", "equivalent_wavevectors": 6, "frequency_cm-1": 49, "speed_km_per_s": 7.0, "lifetime_ps": 39, "percent_of_heat": 1.4}, {"branch": 2, "at": "q = (1/21, 0, 1/3)", "equivalent_wavevectors": 6, "frequency_cm-1": 32, "speed_km_per_s": 3.8, "lifetime_ps": 120, "percent_of_heat": 1.4}, {"branch": 3, "at": "q = (1/21, 0, 1/3)", "equivalent_wavevectors": 6, "frequency_cm-1": 49, "speed_km_per_s": 7.0, "lifetime_ps": 36, "percent_of_heat": 1.3}, {"branch": 1, "at": "q = (0, 1/21, 1/3)", "equivalent_wavevectors": 6, "frequency_cm-1": 22, "speed_km_per_s": 3.1, "lifetime_ps": 170, "percent_of_heat": 1.2}, {"branch": 2, "at": "q = (1/21, 1/21, 1/3)", "equivalent_wavevectors": 12, "frequency_cm-1": 41, "speed_km_per_s": 3.7, "lifetime_ps": 72, "percent_of_heat": 1.2}, {"branch": 3, "at": "q = (1/21, 0, 0)", "equivalent_wavevectors": 6, "frequency_cm-1": 33, "speed_km_per_s": 4.7, "lifetime_ps": 59, "percent_of_heat": 1.1}], "heat_capacity_weighted_anharmonic_linewidth_percent_of_frequency": 3.6, "that_linewidth_without_four_phonon_scattering_percent": 0.9, "cubic_forces_at_classical_thermal_displacements_percent_of_harmonic": 18, "four_phonon_percent_of_heat_carrying_phonons_scattering": 16, "tunnelling_percent_of_conductivity": 1}, "ground_state": {"method": "r²SCAN", "program": "dft", "energy_above_hull_meV_per_atom": 0, "magnetic_order": "none"}, "notes_on_the_results": {"notes": ["The conductivity would be 39% higher without four-phonon scattering, and 1% lower in the relaxation-time approximation. The rise without four-phonon scattering is more than those collisions' share suggests, partly since it rests on modes with little other scattering, which are sampled coarsely.", "Our own correction for the longest sound waves, which phono3py's mesh samples poorly, gives 6% of the conductivity.", "By the fitted force constants, the lowest optical mode at Γ is 92 cm⁻¹, moving the atoms mostly perpendicular to c, with 41% of its kinetic energy on Ag, 40% on Sc and 19% on O; and the lowest mode of the waves that double the cell, at q = (0, 0, 3/2), is 39 cm⁻¹, moving the atoms mostly perpendicular to c, with 60% of its kinetic energy on Sc and 40% on O. Under 40 cm⁻¹ the fit can be off by tens of cm⁻¹, and can hide a weak instability.", "A separate calculation of its harmonic spectrum, by frozen waves, found no imaginary mode at its own wavevectors."]}, "run_times": {"this_property": ["Drawing of randomly displaced supercells: 1 s on 4 vCPUs (Intel Xeon).", "r²SCAN single point, 112 runs: from 6 s (16 atoms, 2×2×2 k-mesh) to 32 s (32 atoms, 18 k-points) on 4 vCPUs (AMD EPYC), summing to 24 min.", "r²SCAN DFPT permittivity and Born charges with their ground state (4 atoms, 196 k-points, further k-points of its own for the field's response): 12 s on 4 vCPUs (AMD EPYC).", "phono3py and FourPhonon, phonon Boltzmann transport with three-phonon scattering and randomly sampled four-phonon processes, after a fit of force constants to given forces (4 atoms, 3,969 three-phonon q-points): 5.0 min on 16 vCPUs (AMD EPYC).", "Together these used 3.0 vCPU-hours."]}}